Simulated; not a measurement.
{"formula": "ZnGaPS", "space_group": "R3m", "property": "large polarons", "method": {"name": "r²SCAN, by Fröhlich's model and Feynman's solution of it, from the band masses, the Born charges and the vibrations at Γ", "program": "dft", "known_error": "In our tests on six simple semiconductors and halides, the electrons' coupling lay within 20% of the value that follows from measurements in five (listed by Devreese, arXiv:cond-mat/0004497) and was half of it in CuCl (whose measured phonon we took from memory), and holes, edges of d or f bands and compounds of Pb, Bi or Po weren't tested."}, "notes": ["Masses are in electron masses, at the polar phonons' energy from each band edge, and α is the Fröhlich coupling. The model leaves out short-range forces, which can trap a carrier whatever its α.", "Here k is in the reciprocal vectors of the cell that is given.", "The remaining notes are on the crystal's structure and ground state.", "The gap in r²SCAN is typically 20 to 30% too narrow, by our tests."], "values": {"electron_frohlich_coupling": 0.403, "electron_polaron_binding_meV": 18, "electron_polaron_mass_m_e": 0.36, "hole_frohlich_coupling": 0.478, "hole_polaron_binding_meV": 21, "hole_polaron_mass_m_e": 0.49, "mean_longitudinal_polar_phonon_meV": 43}, "structure": {"cell": {"a": 3.834, "c": 18.836}, "sites": [["Zn", "3a", 0, 0, 0], ["Ga", "3a", 0, 0, 0.4972], ["P", "3a", 0, 0, 0.1242], ["S", "3a", 0, 0, 0.6218]], "relaxed_in": "r²SCAN", "starting_structure": "a calculated one from the Materials Project"}, "ground_state": {"method": "r²SCAN", "program": "dft", "energy_above_hull_meV_per_atom": 25, "magnetic_order": "none"}, "notes_on_the_results": {"notes": ["ε∞ is 7.25 and ε₀ is 10.1, and 1/ε∞ − 1/ε₀, as a mean over directions, is 0.0386. The longitudinal polar modes that screen most lie between 34 and 50 meV.", "Electrons, at the zone-boundary point k = (0, 0.5, 1): the conductivity mass is 0.34, and α uses ⟨√m⟩² = 0.35. Summed over the polar modes, α is 0.40, and with a mean phonon of 43 meV the length √(ħ/2mω) is 15.9 Å. The polaron is bound by 17.6 meV, and its mass is 0.36. Another valley at Γ, 0.08 eV further from the gap, is left out.", "Holes, at Γ: the conductivity mass is 0.45, and α uses ⟨√m⟩² = 0.48, over 2 bands. Summed over the polar modes, α is 0.48, and with a mean phonon of 44 meV the length √(ħ/2mω) is 13.5 Å. The polaron is bound by 21.0 meV, and its mass is 0.49. With the band's anisotropy, the coupling is taken to add to the polaron's mass as α = 0.53 would in a round band. By direction and band, the masses run from about 0.11 to 3.1 or more, so one mass stands for them only roughly."]}, "run_times": {"this_property": ["r²SCAN DFPT Γ-point phonons, permittivity and Born charges with their ground state (4 atoms, 196 k-points, further k-points of its own for the field's response): 31 s on 4 vCPUs (AMD EPYC).", "r²SCAN single point with band energies, 4 runs (4 atoms, 108 k-points): from 5 s (bands at 3 k-points) to 7 s (bands at 98 k-points) on 4 vCPUs (AMD EPYC), summing to 23 s.", "Together these used 3.6 vCPU-minutes."]}}